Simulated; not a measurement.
{"formula": "Rb2PO3F", "space_group": "Pnma", "property": "lattice thermal conductivity", "of": {"temperature_K": 300}, "method": {"name": "the phonons' Boltzmann equation with three-phonon, four-phonon and isotope scattering, and wave-like tunnelling between branches, on forces from r²SCAN", "program": "The DFT code, phono3py 4.13 and FourPhonon 1.3, with our own scripts for the force constants", "known_error": "In our tests near 300 K, some in PBEsol, crystals that were too anharmonic for this method or had imaginary modes came out at 0.3 to 4 times the measured value."}, "notes": ["An element's sites are numbered in the order in which the structure lists them.", "Wavevectors q are in the reciprocal axes of the conventional cell.", "The remaining notes are on the crystal's structure and ground state.", "The gap in r²SCAN is typically 20 to 30% too narrow, by our tests."], "caution": "Some of these results are doubtful; see the notes after them.", "values": {"conductivity_W_per_m_K": null}, "structure": {"cell": {"a": 7.898, "b": 6.116, "c": 10.511}, "sites": [["Rb", "4c", 0.0037, 0.25, 0.2158], ["Rb", "4c", 0.1713, 0.25, 0.5796], ["P", "4c", 0.2421, 0.25, 0.9158], ["O", "4c", 0.3068, 0.25, 0.0511], ["O", "8d", 0.2251, 0.5417, 0.343], ["F", "4c", 0.0346, 0.25, 0.933]], "relaxed_in": "r²SCAN", "starting_structure": "a measured one from the Crystallography Open Database"}, "ground_state": {"method": "r²SCAN", "program": "dft", "energy_above_hull_meV_per_atom": 0, "magnetic_order": "none"}, "notes_on_the_results": {"notes": ["The conductivity isn't settled, since the calculation gives its phonons a mean width of 39.1% of their frequencies, counting none as over 100%, which is too wide for the method, whose limit is 8%. That width may be the method's error, since the crystal has stiff bonds, with phonons up to 1217 cm⁻¹, and where such bonds swing, as in a molecular ion, this method can overstate four-phonon scattering. Without four-phonon scattering, whose calculated rates are unsure once they are so high, the mean width would be 4.3%. The fitted force constants give no imaginary phonon.", "The solution itself came to 0.50 W/(m K), as a mean over directions. That and the figures below may be far off, and count as no values. In our tests, crystals that were too anharmonic mostly came out at 0.4 to 0.9 times their measured conductivities, but CuI at 4 times. The force constants were fitted to the forces in 50 randomly displaced supercells, with Born charges found by perturbation theory with r²SCAN.", "By direction, the solution came to 0.39 W/(m K) along a, 0.58 along b and 0.53 along c.", "The heat capacity is 1.75 MJ/(m³ K). In displacements as large as classical thermal motion's, the cubic forces are 17% of the harmonic ones. The strongest bonds set that figure, which says little of a loosely held atom. Over all the modes, most of which carry little heat, the phonons' widths are on average 39.1% of their frequencies, and would be 4.3% without four-phonon scattering. Four-phonon collisions make 69% of the scattering of those that carry the heat.", "Half of the heat is carried by phonons below 54 cm⁻¹, and nine tenths below 367, in a spectrum that reaches 1217 and whose widest gap runs from 713 to 997. Half is carried by free paths of over 0.47 nm, in modes that hold 3.1% of the heat capacity. Half is carried by phonons that are faster than 1.6 km/s, and half by those that live longer than 0.37 ps. These medians follow whichever modes still carry the heat, so more scattering can raise them.", "By frequency, in steps of 100 cm⁻¹ from zero, the shares of the heat are 68, 19, 0, 4, 0, 4 and 5%, with 1% above 700. By branch, counted from the lowest at each wavevector, the first 6 carry 6, 13, 6, 19, 1 and 4%, and the other 78 together 52%.", "These are the 8 modes with the largest shares of the heat on this mesh of 175 wavevectors, each with its number of equivalent wavevectors, its frequency, speed and lifetime, and their joint share: branch 4 at q = (0, 0, 1/5), ×2, 25 cm⁻¹, 3.8 km/s, 4.8 ps, 12.7%; branch 2 at q = (0, 1/7, 1/5), ×4, 20 cm⁻¹, 1.9 km/s, 1.8 ps, 2.6%; branch 7 at q = (1/5, 0, 2/5), ×4, 53 cm⁻¹, 2.6 km/s, 1.1 ps, 2.2%; branch 6 at q = (0, 0, 2/5), ×2, 48 cm⁻¹, 3.3 km/s, 0.91 ps, 1.6%; branch 2 at q = (1/5, 0, 0), ×2, 17 cm⁻¹, 1.9 km/s, 1.4 ps, 1.5%; branch 2 at q = (0, 0, 1/5), ×2, 13 cm⁻¹, 1.9 km/s, 2.1 ps, 1.5%; branch 2 at q = (0, 1/7, 0), ×2, 14 cm⁻¹, 1.9 km/s, 1.5 ps, 1.4%; branch 4 at q = (1/5, 0, 0), ×2, 32 cm⁻¹, 3.6 km/s, 0.37 ps, 1.3%. The modes nearest Γ also stand for the longer waves that the mesh misses, so their shares, and those of the lowest frequencies, depend on the mesh. The four-phonon rates are sampled at random, so the lifetime and share of a mode that is scattered mostly that way can be far off.", "It would be 134% higher without four-phonon scattering, the same with one isotope of each element, and the same by relaxation times. Tunnelling between modes gives 86% of it, or 0.43 W/(m K), which is left out of the shares of the heat above. In grains of 100 nm, whose walls scatter every phonon, it is 0.50 W/(m K), or 100% as much. That includes 0.43 W/(m K) of tunnelling, which was calculated again with the walls' scattering added to the modes' widths. Of the heat in those grains, tunnelling aside, half is carried below 57 cm⁻¹ and nine tenths below 369, and the lowest three branches carry 24%. With tunnelling, the conductivity within such a grain is 0.39 W/(m K) along a, 0.58 along b and 0.53 along c. Tunnelling isn't calculated again for the mean values without four-phonon scattering and with one isotope of each element, but is held at 0.43 W/(m K).", "By the fitted force constants, the lowest optical mode at Γ is 23 cm⁻¹, moving the atoms mostly along b, with 42% of its kinetic energy on Rb (29% on Rb1 and 13% on Rb2), 36% on F and 20% on O (19% on O2); and the lowest mode of the waves that double the cell, at q = (0, 0, 1/2), is 20 cm⁻¹, moving the atoms mostly along b, with 53% of its kinetic energy on Rb (29% on Rb1 and 24% on Rb2), 20% on F and 19% on O (16% on O2). Under 40 cm⁻¹ the fit can be off by tens of cm⁻¹, and can hide a weak instability. A mode can be low because its atoms are heavy, so these shares needn't show which atom is held most loosely.", "At 300 K its phonons are strongly damped. Heat then also shifts their frequencies, which is left out, and can change the value by a third or more. The widths and the four-phonon share may be too high, and the conductivity too low, since the crystal has stiff bonds, with phonons up to 1217 cm⁻¹, and where such bonds swing, as in a molecular ion, this method can overstate four-phonon scattering.", "A separate calculation of its harmonic spectrum, by frozen waves, found no imaginary mode at its own wavevectors."]}, "run_times": {"this_property": ["Drawing of randomly displaced supercells: 2 s on 4 vCPUs (AMD EPYC).", "r²SCAN single point, 54 runs: from 8 s (112 atoms, 2 k-points) to 41 s (140 atoms, 6 k-points) on 16 vCPUs, summing to 15 min.", "r²SCAN DFPT permittivity and Born charges with their ground state (28 atoms, 24 k-points, further k-points of its own for the field's response): 27 s on 16 vCPUs (AMD EPYC).", "phono3py and FourPhonon, phonon Boltzmann transport with three-phonon scattering and randomly sampled four-phonon processes, after a fit of force constants to given forces (28 atoms, 175 three-phonon q-points): 4.3 min on 16 vCPUs (Intel Xeon).", "Together these used 5.2 vCPU-hours."]}}